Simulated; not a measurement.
{"formula": "Mg2V2O7", "space_group": "P2_1/c", "property": "point defect", "of": {"defect": "Mg vacancy", "site": ["Mg", "4e", 0.3077, 0.1105, 0.1811]}, "method": {"name": "r²SCAN supercell at one k-point, searched from several starting structures in PBEsol, corrected for its size, and set against HSE06's band edges", "program": "VASP 6.6.1, with our DFT code for the band edges and the permittivity, and pydefect 0.10.1 for the correction"}, "notes": ["At a charge of 0 or above, the vacancy's holes can bond the anions around it in many ways. So further starting structures brought those anions together, or moved one towards the empty site. The most promising new structures, if any, were also relaxed in r²SCAN, and count where it finds them clearly lower. A still lower one isn't ruled out.", "Its structure at a charge of +2 isn't described here, and may differ by bonds that are broken or made. Only the nearest neighbours are listed, so longer bonds may be left out. In such a compound of V, HSE06's gap may be too wide as well as too narrow, and the levels' depths err with it. The edges' error also passes into the formation energies of charged states, and of those with a shallow or localised carrier.", "The remaining notes are on the crystal's structure and ground state.", "In our tests on thirteen oxides of pentavalent V, the gap in r²SCAN was from 13% narrower than the measured one to 30% wider, and more often wider."], "values": {"host_band_gap_eV": 4.78, "stable_charges": null, "transition_levels": [{"charges": "+3/+2", "above_valence_band_eV": null, "below_conduction_band_eV": null}, {"charges": "+2/+1", "above_valence_band_eV": null, "below_conduction_band_eV": null}, {"charges": "+1/0", "above_valence_band_eV": null, "below_conduction_band_eV": null}, {"charges": "0/-2", "above_valence_band_eV": null, "below_conduction_band_eV": null}], "formation_energy_with_fermi_level_at_valence_band_top_eV": {"+3": 2.06, "+2": null, "+1": 2.12, "0": null, "-2": 7.44}, "formation_energy_with_fermi_level_in_mid_gap_eV": 2.66, "growth_for_these_energies": {"favours_the_defect": "most", "chemical_potentials_from_elements_at_0_K_eV": {"Mg": -5.42}, "in_equilibrium_with": ["O₂ gas at 1000 K and 1 bar", "solid MgV₂O₆ (structure by analogy)"]}, "opposite_growth": {"chemical_potentials_from_elements_at_0_K_eV": {"Mg": -4.13}, "in_equilibrium_with": ["solid Mg₃V₂O₈ from the Materials Project", "solid V₆O₁₁ from the Materials Project"], "adds_to_formation_energy_eV": 1.29}, "unpaired_electrons": {"+3": 1, "+2": 0, "+1": 1, "0": 0, "-2": 0}}, "structure": {"cell": {"a": 6.602, "b": 8.388, "c": 9.457, "beta": 100.71}, "sites": [["Mg", "4e", 0.1469, 0.1215, 0.4637], ["Mg", "4e", 0.3077, 0.1105, 0.1811], ["V", "4e", 0.1931, 0.02, 0.8143], ["V", "4e", 0.3595, 0.7419, 0.0308], ["O", "4e", 0.0288, 0.0781, 0.2472], ["O", "4e", 0.149, 0.6216, 0.9956], ["O", "4e", 0.1718, 0.1309, 0.9598], ["O", "4e", 0.2519, 0.1406, 0.6845], ["O", "4e", 0.3226, 0.6278, 0.652], ["O", "4e", 0.3917, 0.6297, 0.3767], ["O", "4e", 0.4295, 0.1307, 0.399]], "relaxed_in": "r²SCAN", "starting_structure": "a measured one from the Crystallography Open Database"}, "ground_state": {"method": "r²SCAN", "program": "our DFT code", "energy_above_hull_meV_per_atom": 0, "magnetic_order": "none"}, "notes_on_the_results": {"notes": ["Charges from +4 to −2 were calculated, in a supercell of 88 atoms whose images lie 10.5 Å apart. There, at one mean-value k-point, away from Γ, VASP relaxed 72 defect structures with PBEsol, and then, with r²SCAN, the best at each charge that the defect held. A relaxation stops, often at its first step in the second functional, once it is predicted to gain under 4 meV more in the first or 8 meV in the second, and that gain is counted. One that runs out of steps may have up to 50 meV left. The size correction (after Kumagai and Oba) uses a static permittivity of 7.2 to 9.2 by axis. Of two sites it is on the one that is lowest at a charge of −2, by 0.04 eV in PBEsol. Its other charges were started only there, and on another site its levels may differ.", "Aligned by the mean electrostatic potential, HSE06's valence-band top lies 0.71 eV below r²SCAN's, and its conduction-band bottom 0.55 eV above r²SCAN's, whose gap is 3.52 eV with the supercell's settings. Unless it is said below, a deep level stays put while those edges move, so its depth changes by that edge's shift.", "At a charge of −2, its 6 nearest O (at first 2.02 to 2.16 Å away) move about 0.15 Å outwards. At a charge of +1, with one unpaired electron and 85% of the atoms' spin on two O, one O atom nearby moves 2.6 Å towards the site, and then has 2 V at 1.79 Å, while one other O atom moves 2.3 Å, and two O have formed a bond of 1.32 Å. At a charge of +3, with one unpaired electron and 63% of the atoms' spin on two O, one O atom nearby moves 2.6 Å towards the site, and then has 2 V at 1.82 Å, while one other O atom moves 2.2 Å towards the site, and 3 atoms have between them formed 2 O–O bonds of 1.35 to 1.40 Å.", "At a charge of 0 it or the atoms near it can rearrange, but the best such structure that was found misses being stable by 0.63 eV where it comes nearest: its 6 nearest O (at first 2.02 to 2.16 Å away) move by up to 0.3 Å outwards and 0.3 Å inwards, and two O have formed a bond of 1.41 Å.", "The following capture's numbers are only for information, and aren't settled, since one of its two states is never stable. At a charge of −1 the defect can capture an electron from the conduction-band bottom, which frees 3.02 eV. The atoms then move, by 1.4 amu^½ Å in mass-weighted distance, and give 0.90 eV to phonons, so the emission peaks at 2.12 eV. Of that relaxation, 0.27 eV is the correction for the cell's size, mostly for the ions' polarisation beyond it. The motion and its forces are only those within the cell. By the forces that set off that motion, the phonons' mean energy is 87 meV, and so the Huang–Rhys factor is 10. That makes the band 0.66 eV wide at half its height in the cold, and 0.68 eV at 300 K. The two states' parabolas cross 1.3 eV up, which is the classical barrier to capture without light. Any error in HSE06's gap passes into these energies. This capture is at the level (−1/−2), 1.76 eV above the valence-band top and 3.02 eV below the conduction-band bottom. That isn't among the levels above, since the state at a charge of −1 misses being stable by 0.01 eV where it comes nearest. In that state the hole traps itself. 60% of its orbital is on one O, with 27% in all on two more O nearby. The first O's bond to V, of 1.61 Å, lengthens by 0.09 Å.", "The closed shell at a charge of +2 came out unstable beside a stable open one, from whose structure it wasn't started. So a lower form or spin of it may have been missed, and its energy and levels aren't settled. The closed shell at a charge of 0 came out unstable beside a stable open one, from whose structure it wasn't started. So a lower form or spin of it may have been missed, and its energy and levels aren't settled. With the Fermi level at the valence-band top, V on Mg's site and a distant vacancy of V together cost 3.2 eV less, so there this vacancy may turn into such a pair.", "These numbers aren't settled, and are only for information. The charges that came out stable are +3, +1 and −2. With the Fermi level at the valence-band top, the formation energy came out at 2.52 eV at a charge of +2 and 4.52 eV at 0. Counted from the valence-band top, the runs put the level (+3/+1) at 0.03 eV and the level (+1/−2) at 1.77 eV.", "With the Fermi level at the valence-band top, the formation energy is 5.68 eV at a charge of −1. By these runs that charge is never stable.", "O₂ is taken as no richer than at 1000 K and 1 bar, and all else is at 0 K. With the Fermi level less than 1.06 eV below the conduction-band bottom its energy is below zero, so it would form until it had pushed the Fermi level back."], "on_the_method": {"known_error": "This sort of defect wasn't checked systematically, but donors' levels deeper than 0.1 eV were 0.4 eV from measured ones on average, and anion vacancies' 0.6 eV; formation energies were 0.5 eV off for Schottky and Frenkel pairs, nearly all in halides, and a like calculation of neutral oxygen vacancies was 0.8 eV off."}}, "run_times": {"this_property": ["Our DFT code, r²SCAN single point (44 atoms, 24 k-points): 8 s on 16 vCPUs (AMD EPYC).", "Our DFT code, HSE06 single point with band energies (44 atoms, 12 k-points, bands at 3 k-points): 3.8 min on 16 vCPUs (AMD EPYC).", "Our DFT code, r²SCAN single point with band energies (44 atoms, 36 k-points, bands at 4 k-points): 12 s on 16 vCPUs (AMD EPYC).", "Our DFT code, r²SCAN DFPT Γ-point phonons, permittivity and Born charges with their ground state (44 atoms, 24 k-points, further k-points of its own for the field's response): 3.5 min on 16 vCPUs (AMD EPYC).", "pydefect, finite-size charge corrections, 66 runs: 2 to 5 s each on 4 vCPUs (AMD EPYC), summing to 2.7 min.", "Its runs, timed or not, include those on the perfect crystal, and any on an element, but not those behind its hull of competing phases."]}}